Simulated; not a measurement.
{"formula": "Sr2Cu2SbAs", "space_group": "P-6m2", "property": "optical response and colour of a metal", "method": {"name": "r²SCAN", "program": "dft", "known_error": "In our tests on 21 metals, its reflectance near 633 nm missed the measured one by 4 percentage points in the median, but by 19 to 28 in copper, TiN and AuAl₂, and in an earlier test by 38 in VN."}, "notes": ["The spectrum is that of independent particles, without local fields or spin–orbit coupling. The free electrons' damping isn't calculated, but taken as 0.1 eV. The transitions between bands are smeared by 0.1 eV, and their lifetimes, which would smooth peaks and dips, are left out.", "A reflectance is a flat surface's at normal incidence, and the colour is that of its mirror reflection in daylight. They and ε are means over polarisations. The film is free-standing and has that mean ε, and the sunlight is AM1.5G. The sphere is far smaller than the wavelength, and a value for a range is a mean over photon energy.", "r²SCAN puts the filled d bands of Cu too high, so any transitions from them begin too low, in a true metal by some tenths of an eV."], "caution": "Some of these results are doubtful; see the notes after them.", "structure": {"cell": {"a": 4.387, "c": 8.731}, "sites": [["Sr", "2g", 0, 0, 0.2403], ["Cu", "1c", "1/3", "2/3", 0], ["Cu", "1f", "2/3", "1/3", 0.5], ["Sb", "1d", "1/3", "2/3", 0.5], ["As", "1e", "2/3", "1/3", 0]], "relaxed_in": "r²SCAN", "starting_structure": "a calculated one from the Open Quantum Materials Database"}, "values": {"unscreened_plasma_energy_of_free_electrons_eV": null, "polarisation_of_plasmon_and_onset": "none, as they are those of the mean ε", "lowest_plasmon_eV": null, "interband_onset_eV": null, "reflectance_percent": {"450 nm": 48, "550 nm": 51, "633 nm": 47, "650 nm": 46}, "permittivity_at_633_nm": {"ε1": 25, "ε2": 13}, "interband_ε2": {"0.5 eV": 0.48, "0.75 eV": 0.38, "1 eV": 0.34, "1.25 eV": 1.6, "1.5 eV": 2.8, "2 eV": 15, "3 eV": 11, "5 eV": 5.2}, "colour_CIELAB": {"L*": 76, "a*": -3, "b*": 3, "C*": 4}, "sunlight_absorbed_by_an_opaque_piece_percent": 59, "daylight_through_a_10_nm_film_percent": 20, "width_of_hyperbolic_range_eV": 0.0, "absorption_of_a_small_sphere_in_water_um2_per_um3": {"400 to 700 nm": 12, "700 to 1350 nm": 0.59}, "mean_interband_ε2_from_800_to_2500_nm": 1.1}, "ground_state": {"method": "r²SCAN", "program": "dft", "energy_above_hull_meV_per_atom": 21, "magnetic_order": "none"}, "notes_on_the_results": {"notes": ["In this method it is a semimetal, whose few free carriers depend on how the Fermi level is smeared. Their plasma energy comes out about 0.5 eV (0.6 across c and 0.2 along c), which is too rough to count as a value, and the plasmon gets none either.", "Up to 8 eV, the mean ε₂ of the transitions between bands has local peaks of 24 at 2.2 eV, 10 at 3.8 eV and 8.0 at 5.8 eV. It is already over 1 at 0.3 eV, the lowest energy that is looked at, so no onset is given. But it falls under 1 higher up. Counting only energies below 5 eV, it stays there longest from 0.31 eV, and that stretch ends at 1.18 eV.", "At 633 nm, depending on the polarisation, it reflects 50% across c and 43% along c, a contrast of 6 points by the unrounded values.", "Between 0.5 and 5 eV, a small sphere of it in water absorbs with its most prominent peak at 4.96 eV, where its cross-section for each volume is 66 μm² per μm³ and ε is −1.5 + 6.3i for the polarisation that absorbs most. The sphere's plasmon needs ε₁ near −3.5 and a small ε₂.", "From 4.23 eV to 5.31 eV, ε₁ is negative for one polarisation and positive for another, and that is the widest of several such stretches. But to count as hyperbolic it has to be larger in size than ε₂ in both, and no such range is 0.05 eV wide. Within that stretch it comes nearest at 4.92 eV, where ε is −1.6 + 6.5i across c and 1.7 + 3.6i along c.", "The remaining notes are on the crystal's structure and ground state.", "The ground state's bands, in r²SCAN, touch or overlap only slightly, and that functional can close a real gap.", "Spin–orbit coupling takes the ground state's density of states at the Fermi level from 0.04 to 0.09 per eV per atom."]}, "run_times": {"this_property": ["r²SCAN single point with independent-particle optics (6 atoms, 500 k-points, 95 bands, k·p interpolation between the k-points): 48 s on 4 vCPUs (AMD EPYC)."]}}